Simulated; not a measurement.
{"formula": "C6H6N4O3Pb", "space_group": "P-1", "property": "point defect", "of": {"defect": "Pb vacancy"}, "method": {"name": "HSE06 supercell at one k-point, with the atoms held where r²SCAN+rVV10 left them after a search in PBEsol, and corrected for its size", "program": "VASP 6.6.1, with our DFT code for the band gap and the permittivities, and pydefect 0.10.1 for the correction"}, "notes": ["Charges from +2 to −2 were calculated, in a supercell of 120 atoms whose images lie 10.6 Å apart. There, at one mean-value k-point, away from Γ, VASP relaxed eight defect structures with PBEsol, and then, with r²SCAN+rVV10, the best at each charge that the defect held. A relaxation stops, often at its first step in the second functional, once it is predicted to gain under 4 meV more in the first or 8 meV in the second, and that gain is counted. One that runs out of steps may have up to 50 meV left. The size correction (after Kumagai and Oba) uses a static permittivity of 6.1 to 11.1 by axis.", "VASP then ran HSE06 on one of the defect's structures and on the perfect cell, with the atoms held. Those are the states that were stable in r²SCAN or might become so, and the hybrid hasn't tested any other charge. The valence-band top is the perfect cell's highest level, moved by r²SCAN's step from its k-point to the true top, and the gap of 3.6 eV is HSE06's by our DFT code. These values leave out spin–orbit coupling, which hardly changes the ground state's gap.", "In such a compound of Pb, HSE06's gap may be too wide as well as too narrow, and the levels' depths err with it.", "The remaining notes are on the crystal's structure and ground state.", "r²SCAN makes azides too stable beside N₂. So an azide can seem stable though the real one would release energy by giving off N₂.", "The gap in r²SCAN+rVV10 is typically 20 to 30% too narrow, by our tests."], "caution": "Some of these results are doubtful; see the notes after them.", "structure": {"cell": {"a": 6.864, "b": 7.92, "c": 8.559, "alpha": 87.19, "beta": 70.17, "gamma": 69.75}, "sites": [["Pb", "2i", 0.0627, 0.4114, 0.2236], ["C", "2i", 0.1636, 0.9075, 0.6363], ["C", "2i", 0.1626, 0.2216, 0.6051], ["C", "2i", 0.2291, 0.0339, 0.5339], ["C", "2i", 0.3257, 0.6893, 0.4183], ["C", "2i", 0.3478, 0.9822, 0.3655], ["C", "2i", 0.3972, 0.807, 0.3069], ["O", "2i", 0.0701, 0.2532, 0.7622], ["O", "2i", 0.1926, 0.343, 0.51], ["O", "2i", 0.2069, 0.1053, 0.017], ["N", "2i", 0.2088, 0.7389, 0.58], ["N", "2i", 0.21, 0.5351, 0.9174], ["N", "2i", 0.3157, 0.6284, 0.9093], ["N", "2i", 0.4226, 0.7165, 0.9025], ["H", "2i", 0.0662, 0.9442, 0.7672], ["H", "2i", 0.1612, 0.1453, 0.9207], ["H", "2i", 0.2842, 0.9754, -0.0049], ["H", "2i", 0.3615, 0.5504, 0.379], ["H", "2i", 0.4036, 0.0774, 0.283], ["H", "2i", 0.4917, 0.7609, 0.1775]], "relaxed_in": "r²SCAN+rVV10", "starting_structure": "a measured one from the Crystallography Open Database"}, "values": {"host_band_gap_eV": 3.6, "stable_charges": null, "transition_levels": [{"charges": "0/-1", "above_valence_band_eV": null, "below_conduction_band_eV": null}, {"charges": "-1/-2", "above_valence_band_eV": null, "below_conduction_band_eV": null}]}, "ground_state": {"method": "r²SCAN+rVV10", "program": "our DFT code", "energy_above_hull_meV_per_atom": 235, "magnetic_order": "none"}, "notes_on_the_results": {"notes": ["As the Fermi level rises through the gap, the defect's charge seems to go from 0 to −1, then −2. (0/−1) isn't settled: at a charge of 0, a further hole may well be held like the one before it, but this method can't show by how much. (−1/−2) isn't settled: at a charge of −1, its hole might trap itself in so polar a crystal, and no distortion that would trap it was calculated. It isn't known whether the defect can turn positive.", "Counting from the valence-band top, the study from r²SCAN+rVV10's energies, in the same gap, has (0/−1) not settled; (−1/−2) not settled. Not all of that study's levels are settled.", "At a charge of −2, its 3 nearest N (at first 2.46 to 2.74 Å away) move by 0.1 to 0.4 Å outwards, its 4 nearest O (at first 2.49 to 2.85 Å away) move by up to 0.3 Å outwards, and its nearest C (at first 2.96 Å away) moves about 0.05 Å outwards.", "The study in r²SCAN has these doubts, which the hybrid hasn't tested. Two or more of the vacancy's holes can bond the anions around it in many ways, and the search began from few of those. In our tests on cations' vacancies a wider one lowered some states by over 1 eV, and changed the stable charges of 25 of 38, mostly by adding a positive one low in the gap. So at the charges that hold that many holes the energy may be too high, and a stable charge or a level may be missing or wrong."], "on_the_method": {"known_error": "This sort of defect wasn't checked systematically, but donors' levels deeper than 0.1 eV were 0.3 eV from measured ones on average, and anion vacancies' 0.5 eV."}}, "run_times": {"this_property": ["Our DFT code, r²SCAN single point, 2 runs (40 atoms): 8 s (36 k-points) and 19 s (120 k-points) on 16 vCPUs (AMD EPYC).", "Our DFT code, r²SCAN single point with band energies, 4 runs (40 atoms): from 12 s (36 k-points, bands at 30 k-points) to 23 s (60 k-points, bands at 4 k-points) on 16 vCPUs (AMD EPYC), summing to 77 s.", "Our DFT code, HSE06 single point with band energies (40 atoms, 36 k-points, bands at 3 k-points): 2.5 min on 32 vCPUs (Intel Xeon).", "Our DFT code, r²SCAN DFPT Γ-point phonons, permittivity and Born charges with their ground state (40 atoms, 48 k-points, further k-points of its own for the field's response): 4.3 min on 16 vCPUs (Intel Xeon).", "pydefect, finite-size charge corrections, 8 runs: 2 to 3 s each on 4 vCPUs, summing to 18 s.", "Its runs, timed or not, include those on the perfect crystal, and the semilocal search for the defect's structures."]}}